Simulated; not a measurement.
{"title": "Next cycle's ligand exchange, on α-cristobalite SiO₂(101) with 4.9 single silanols per nm²: first HfCl₄ binds at O–H and loses Cl as HCl; then H₂O replaces the grafted group's Cl with OH, releasing HCl (three times); and in this step SiMe₃(NMe₂) binds at the grafted group's O–H and loses NMe₂ as HNMe₂", "sort": "next cycle's ligand exchange", "process": "Steps of this sort occur in an inhibitor's adsorption for area-selective deposition. These molecules and this surface are one of many combinations that were calculated for comparison, and need not be a working process.", "equation": "Hf–O–H* + SiMe₃(NMe₂) → Hf–O–SiMe₃* + HNMe₂", "notation": "A star marks what is bound to the surface. The atoms before a grafted atom count the surface's hydrogens that its ligands have taken, and it may be bonded to more. Me is methyl and NMe₂ is dimethylamido.", "surface": "α-cristobalite SiO₂(101) with 4.9 single silanols per nm², carrying the product of O–H* + HfCl₄ → O–HfCl₃* + HCl, and then of O–HfCl₃* + H₂O → O–HfCl₂(OH)* + HCl, and then of O–HfCl₂(OH)* + H₂O → O–HfCl(OH)₂* + HCl, and then of O–HfCl(OH)₂* + H₂O → O–Hf(OH)₃* + HCl. Its Hf atom is bonded to one O and one OH of the face's own", "molecules": ["HfCl₄, hafnium tetrachloride", "H₂O, water", "SiMe₃(NMe₂), (dimethylamino)trimethylsilane (DMATMS)", "HNMe₂, dimethylamine"], "series": [{"series": "on α-cristobalite SiO₂(101) with 4.9 single silanols per nm²: first HfCl₄ binds at O–H and loses Cl as HCl; then H₂O replaces the grafted group's Cl with OH, releasing HCl (three times); and in this step a precursor of Si binds at the grafted group's O–H and loses NMe₂ as HNMe₂", "what_changes": "the rest of the precursor", "here": "SiMe₃(NMe₂)"}, {"series": "on α-cristobalite SiO₂(101) with 4.9 single silanols per nm², at a grafted M–OH: SiMe₃(NMe₂) binds at O–H and loses NMe₂ as HNMe₂", "what_changes": "the hydroxide or amide that is grafted beneath", "here": "Hf(OH)₃"}], "method": {"slab": "The slab was cut from the bulk crystal, with two sheets of tetrahedra. Its lowest layers are held at the bulk's places, and their cut bonds are capped with H. Its top was annealed with the learned potential PET-MAD-S 1.6, and r²SCAN+rVV10 then chose among several forms. The cell has r²SCAN+rVV10's own lattice constants. For this record DFT relaxed all but the 40 held atoms of the slab's 118 (HfSi₃₂H₁₈O₆₇), in a periodic cell of 12.86 by 12.86 Å at 99° (1.63 nm²) that is 27.5 Å high.", "dft": "Plane-wave PAW DFT in our DFT code, with a cutoff of 540 eV (around which the plane waves fade out), the Γ point alone, Gaussian smearing of 0.01 eV and a dipole correction. Each gas is one molecule in a box, at the same cutoff. Structures were converged on r²SCAN+rVV10's own forces, to 0.03 eV/Å unless a doubt says otherwise, by our optimiser, in which a learned potential only chooses the next point. Each energy is then a single point with a search for lower electronic states, magnetic ones included. The values in HSE06-D3(BJ), rev-vdW-DF2, RPBE and ωB97M-V are such single points on r²SCAN+rVV10's structures, and not those methods' own minima or saddles. RPBE has no dispersion term, so can put a state that dispersion binds, as it does a large adsorbed molecule, far too high.", "search": "Paths were searched with the potential PET-MAD (PET-MAD-S 1.6, learned from r²SCAN without spin), with D3(BJ) added. From 6 choices of reacting atoms it relaxed 224 poses with the bonds half made, tried to climb from 32 of them to saddles, and drove the bonds from 20 other starts, and found 29 paths, repeats included. The choices were of these sorts: at an OH bonded to one Hf, with that group's own hydrogen; at an OH bonded to one Hf, whose proton is passed on by an OH bonded to one Hf; at an OH bonded to one Hf, whose proton is passed on by an OH bonded to one Hf and one Si; at an OH bonded to one Hf, whose proton is passed on by an OH bonded to one Si. A second learned potential made 171 further searches for saddles and relaxed 200 poses of the adsorbed gas. The path that is given began as the second potential's proposal. 7 of the lowest paths were then tried in DFT. The record gives one that runs downhill from the gas if there is one, and otherwise the lowest, preferring those without side reactions. Each saddle has a negative curvature in DFT, and was followed down on both sides. A lower path, or another reaction altogether, may exist. Any barrier between the gas and the path's start wasn't searched for in DFT.", "zero_point_terms": "They are harmonic, from the vibrations of 10 atoms at and around the reacting bonds, with all the others held. Each is for r²SCAN+rVV10's own states, and needn't suit a method whose value is between others. None is given for a value whose free molecule isn't wholly among those atoms. ", "warnings": "The optimiser's points go through the program's interface for dynamics, which can warn of a trajectory's energy whenever the search jumps to an unrelated structure. A real change of electronic state at a given structure shows against its single point, and is then listed as a doubt."}, "known_errors": ["This sort of step missed our check against measurements. Against 4 measured apparent activation energies, of silanes with silica's OH and of water with Al–CH₃, with zero-point terms added, r²SCAN+rVV10 was off by 0.27 eV on average (31% of their mean size), and too low in 2. On the same structures the error was 0.26 eV (30%) in HSE06-D3(BJ), 0.28 eV (33%) in rev-vdW-DF2, 0.48 eV (56%) in RPBE. Of 5 differences over 0.3 eV between those cases, r²SCAN+rVV10 had the right sign in 3, and was off by 0.45 eV (55%) on average. One reference was measured in supercritical CO₂, and one is our slope through two measured rates. No barrier of a metal precursor, or on a nitride, was checked. As a rough test of energies, one molecule's ligand exchanges in r²SCAN+rVV10 released this share of a whole cycle's measured heat, which includes the film's condensation: 72% for Al₂O₃.", "In 97 random steps of this kind, searched with one potential, a second search with twice the tries found a path more than 0.1 eV lower, or one with no barrier, in 16, where barriers averaged 0.9 eV. Three slower ones hadn't ended, and neither search can find a mechanism that wasn't among its routes.", "On our structures, mostly of non-metals, VASP's single points repeated 133 of r²SCAN+rVV10's barriers to 0.008 eV on average (1% of their mean size), and 159 reaction energies to 0.012 eV (1%). A finer k-mesh moved such values by under 0.01 eV on average (under 1%), and by 0.17 eV at most.", "Energies are electronic ones, extrapolated to no smearing, with no zero-point, thermal or entropy terms and no spin–orbit coupling. They hold for this slab and coverage, and the slab's size wasn't varied for this case."], "doubts": ["Some of these results are doubtful; see the notes after them."], "reacting_bonds": {"site_and_mechanism": "at an OH bonded to one Hf, with that group's own hydrogen", "bonds_to_form": ["H118–N133", "Si119–O117"], "bonds_to_break": ["O117–H118"], "bonds_free_to_break_or_stay": ["Si119–N133"]}, "outcome": "One saddle was found on the path.", "values": [{"quantity": "barrier", "definition": "The energy of the saddle less that of the adsorbed complex. The path itself starts 0.15 eV above the latter, and no barrier between those two was calculated.", "eV": {"r²SCAN+rVV10": 0.7, "HSE06-D3(BJ)": 0.63, "rev-vdW-DF2": 0.55, "RPBE": 0.46, "ωB97M-V": 0.81}, "agreement": "The slab's 4 methods with dispersion span 0.26 eV, or 37% of r²SCAN+rVV10's value.", "zero_point_term_to_add_eV": {"r²SCAN+rVV10": 0.08}}, {"quantity": "saddle's energy from the gas", "definition": "The energy of the saddle less that of the reactants apart. It's negative where the saddle lies below the gas's level.", "eV": {"r²SCAN+rVV10": -0.3, "HSE06-D3(BJ)": -0.26, "rev-vdW-DF2": -0.28, "RPBE": 0.69, "ωB97M-V": -0.24}, "agreement": "The slab's 4 methods with dispersion agree on the sign, and span 0.06 eV, or 20% of r²SCAN+rVV10's value. RPBE, without dispersion, has the opposite sign to r²SCAN+rVV10."}, {"quantity": "reverse barrier", "definition": "The energy of the saddle less that of the path's end.", "eV": {"r²SCAN+rVV10": 1.07, "HSE06-D3(BJ)": 1.11, "rev-vdW-DF2": 0.95, "RPBE": 1.14, "ωB97M-V": 1.13}, "agreement": "The slab's 4 methods with dispersion span 0.18 eV, or 17% of r²SCAN+rVV10's value.", "zero_point_term_to_add_eV": {"r²SCAN+rVV10": -0.01}}, {"quantity": "largest rise", "definition": "Each method's own largest rise from one state to a later one, between the reactants and the products, among the states that it calculated. In r²SCAN+rVV10 it's from the adsorbed complex to the saddle.", "eV": {"r²SCAN+rVV10": 0.7, "HSE06-D3(BJ)": 0.63, "rev-vdW-DF2": 0.55, "RPBE": 0.69, "ωB97M-V": 0.81}, "agreement": "The slab's 4 methods with dispersion span 0.26 eV, or 37% of r²SCAN+rVV10's value.", "zero_point_term_to_add_eV": {"r²SCAN+rVV10": 0.08}}, {"quantity": "adsorption energy", "definition": "The energy of the adsorbed complex less that of the reactants apart. It's negative where the gas binds, before it reacts. Only places near the reacting sites were searched.", "eV": {"r²SCAN+rVV10": -1.01, "HSE06-D3(BJ)": -0.88, "rev-vdW-DF2": -0.83, "RPBE": 0.23, "ωB97M-V": -1.05}, "agreement": "The slab's 4 methods with dispersion agree on the sign, and span 0.22 eV, or 22% of r²SCAN+rVV10's value. RPBE, without dispersion, has the opposite sign to r²SCAN+rVV10."}, {"quantity": "reaction energy", "definition": "The energy of the products apart less that of the reactants apart. It's negative where the step releases energy. The surface after was relaxed from this path's end, and may not be in its lowest form.", "eV": {"r²SCAN+rVV10": -1.08, "HSE06-D3(BJ)": -1.11, "rev-vdW-DF2": -0.98, "RPBE": -0.66, "ωB97M-V": -1.07}, "agreement": "The slab's 4 methods with dispersion agree on the sign, and span 0.13 eV, or 12% of r²SCAN+rVV10's value. RPBE, without dispersion, has the same sign as r²SCAN+rVV10."}, {"quantity": "reaction energy to the lowest product found", "definition": "The same equation's energy, to the lowest product of a separate search over sites and conformers, which a learned potential proposed and DFT relaxed. No path to that product was calculated. This case's series take this value. Its route or site, before it relaxed: at an OH on Hf, with the proton of a neighbour, an OH bonded to one Hf and one Si, with the protons on and beside the graft free to move. In it O104 is bonded to Si81 and Hf110; O105 is bonded to H115 and Si82; O111 is bonded to H113, Si119 and Hf110; H113 is bonded to O111; O114 is bonded to H116 and Hf110; H115 is bonded to O105; H116 is bonded to O114; O117 is bonded to H118 and Hf110; H118 is bonded to O117; Si119 is bonded to O111, C128, C120 and C124.", "eV": {"HSE06-D3(BJ)": -1.34, "rev-vdW-DF2": -1.22, "RPBE": -0.69, "ωB97M-V": -1.34}}, {"quantity": "reaction energy before anything leaves", "definition": "The energy of the path's end less that of the reactants apart.", "eV": {"r²SCAN+rVV10": -1.37, "HSE06-D3(BJ)": -1.37, "rev-vdW-DF2": -1.23, "RPBE": -0.46, "ωB97M-V": -1.37}, "agreement": "The slab's 4 methods with dispersion agree on the sign, and span 0.14 eV, or 10% of r²SCAN+rVV10's value. RPBE, without dispersion, has the same sign as r²SCAN+rVV10."}, {"quantity": "desorption energy of what leaves", "definition": "The energy of the products apart less that of the path's end. It includes the surface's relaxation afterwards, and no barrier to it was searched for.", "eV": {"r²SCAN+rVV10": 0.3, "HSE06-D3(BJ)": 0.26, "rev-vdW-DF2": 0.24, "RPBE": -0.2, "ωB97M-V": 0.3}, "agreement": "The slab's 4 methods with dispersion agree on the sign, and span 0.06 eV, or 20% of r²SCAN+rVV10's value. RPBE, without dispersion, has the opposite sign to r²SCAN+rVV10."}], "notes": ["Where two minima follow each other on the path, the saddle between them wasn't located. They can differ in conformation or in bonding.", "In the search for the lowest product the protons around the graft could move. So its bridging O usually keeps an H, with a neighbouring group having lost one instead, and the graft can gain a further bond to the surface. The equation shows neither.", "No rate is given, since the barrier or the vibrations that were calculated don't support one."], "states": {"about": "All of these are r²SCAN+rVV10's, unless a key names another method. An atom's number is its place in the cell, and a bonded neighbour is any atom within about 1.3 times the sum of the covalent radii, which at a saddle can be a mere contact. Energies count from the surface before the step, with any arriving gas far away. An imaginary wavenumber is from DFT's curvature along a direction that the optimiser's model gave, so its size is a lower limit. Stiff vibrations are the harmonic ones above 1300 cm⁻¹, of the atoms around the reacting bonds alone. A slab's gap and edges are those of the whole thin slab at its k-points, surface states and underside included, so they aren't the material's own. Where a molecule has no bound empty level, its LUMO is a state of its box. The dipole is the whole cell's, and is positive where its positive end is on top.", "in_order": [{"state": "the surface before the step", "is": "a minimum", "lengths_Å": {"O117–H118": 0.95}, "stiff_vibrations_per_cm": [3956], "bonded_neighbours_Å": {"O117": "H118 0.95, Hf110 1.91", "H118": "O117 0.95"}, "bader_charges_e": {"O117": -1.26, "H118": 0.62}, "gap_eV": {"r²SCAN+rVV10": 6.48, "HSE06-D3(BJ)": 7.47}, "band_edges_from_the_vacuum_eV": {"r²SCAN+rVV10": {"highest_filled": -7.73, "lowest_empty": -1.25}, "HSE06-D3(BJ)": {"highest_filled": -8.62, "lowest_empty": -1.15}}, "dipole_e_Å": 0.34}, {"state": "the arriving gas", "is": "a molecule of SiC₅H₁₅N", "lengths_Å": {"Si119–N133": 1.73}, "bonded_neighbours_Å": {"Si119": "N133 1.73, C124 1.87, C120 1.87, C128 1.88", "N133": "C134 1.45, C132 1.45, Si119 1.73"}, "bader_charges_e": {"Si119": 3.02, "N133": -1.51}, "homo_lumo_gap_eV": {"r²SCAN+rVV10": 4.76, "HSE06-D3(BJ)": 5.13}}, {"state": "the adsorbed complex", "is": "a minimum off the path, the lowest that was found with the gas whole, which may lie at another site", "energy_eV": -1.01, "lengths_Å": {"Si119–N133": 1.81, "N133–Hf110": 2.51, "C134–Hf110": 3.21}, "stiff_vibrations_per_cm": [3922], "bonded_neighbours_Å": {"Hf110": "O117 1.93, O98 1.98, O114 2.01, O111 2.06, O104 2.39, N133 2.51", "Si119": "N133 1.81, C124 1.86, C128 1.87, C120 1.87", "N133": "C132 1.49, C134 1.49, Si119 1.81, Hf110 2.51", "C134": "H138 1.09, H140 1.09, H139 1.10, N133 1.49"}, "bader_charges_e": {"Hf110": 2.73, "Si119": 2.98, "N133": -1.48, "C134": 0.32, "sum over the atoms from the gas": 0.08}, "gap_eV": {"r²SCAN+rVV10": 5.81, "HSE06-D3(BJ)": 6.6}, "dipole_e_Å": 0.67, "other_bonds_since_the_reactants": "Hf110–N133 formed"}, {"state": "the path's start", "is": "a minimum", "energy_eV": -0.86, "lengths_Å": {"H118–N133": 1.64, "Si119–O117": 3.69, "O117–H118": 1.02, "Si119–N133": 1.77}}, {"state": "the saddle", "is": "a saddle", "energy_eV": -0.3, "lengths_Å": {"H118–N133": 1.04, "Si119–O117": 2.4, "O117–H118": 1.76, "Si119–N133": 1.89}, "angles_deg": {"O117–H118–N133": 126, "Si119–N133–H118": 97, "H118–O117–Si119": 64, "N133–Si119–O117": 71}, "imaginary_wavenumber_per_cm": 82, "stiff_vibrations_per_cm": [1483, 3147], "bonded_neighbours_Å": {"O117": "Hf110 1.84", "H118": "N133 1.04", "Si119": "C120 1.86, C128 1.87, C124 1.89, N133 1.89", "N133": "H118 1.04, C134 1.48, C132 1.48, Si119 1.89"}, "bader_charges_e": {"O117": -1.25, "H118": 0.48, "Si119": 2.97, "N133": -1.34}, "gap_eV": {"r²SCAN+rVV10": 5.15, "HSE06-D3(BJ)": 6.04}, "dipole_e_Å": 0.34}, {"state": "intermediate 1", "is": "a minimum", "energy_eV": -0.49, "lengths_Å": {"H118–N133": 1.02, "Si119–O117": 1.82, "O117–H118": 2.09, "Si119–N133": 2.06}}, {"state": "the path's end", "is": "a minimum", "energy_eV": -1.37, "lengths_Å": {"H118–N133": 1.01, "Si119–O117": 1.66, "O117–H118": 3.53, "Si119–N133": 3.61}, "stiff_vibrations_per_cm": [1467, 3510], "bonded_neighbours_Å": {"O117": "Si119 1.66, Hf110 1.91", "H118": "N133 1.01", "Si119": "O117 1.66, C124 1.86, C120 1.86, C128 1.87", "N133": "H118 1.01, C134 1.45, C132 1.46"}, "bader_charges_e": {"O117": -1.48, "H118": 0.34, "Si119": 3.05, "N133": -1.04}, "gap_eV": {"r²SCAN+rVV10": 3.62, "HSE06-D3(BJ)": 4.51}, "dipole_e_Å": 0.1}, {"state": "the surface after the step", "is": "a minimum", "lengths_Å": {"Si119–O117": 1.66}, "bonded_neighbours_Å": {"O117": "Si119 1.66, Hf110 1.92", "Si119": "O117 1.66, C128 1.86, C124 1.86, C120 1.87"}, "bader_charges_e": {"O117": -1.48, "Si119": 3.05}, "gap_eV": {"r²SCAN+rVV10": 5.63, "HSE06-D3(BJ)": 6.39}, "band_edges_from_the_vacuum_eV": {"r²SCAN+rVV10": {"highest_filled": -6.95}, "HSE06-D3(BJ)": {"highest_filled": -7.6, "lowest_empty": -1.21}}, "dipole_e_Å": 0.27}, {"state": "the leaving gas", "is": "a molecule of C₂H₇N", "lengths_Å": {"H118–N133": 1.01}, "stiff_vibrations_per_cm": [1477, 3516], "bonded_neighbours_Å": {"H118": "N133 1.01", "N133": "H118 1.01, C132 1.45, C134 1.45"}, "bader_charges_e": {"H118": 0.34, "N133": -1.03}, "homo_lumo_gap_eV": {"r²SCAN+rVV10": 5.15, "HSE06-D3(BJ)": 5.61}}]}, "structures": {"about": "Positions in Å of the reacting groups and the atoms that hold them, with the vacuum along +z. The slab is periodic in its plane, so two bonded atoms may be printed a cell apart. The minima and saddles are r²SCAN+rVV10's.", "the path's start": "Hf110 2.61 11.34 15.36; O117 1.38 10.86 16.71; H118 0.48 10.38 16.73; Si119 -1.51 8.94 17.98; C120 -1.73 10.33 19.21; H121 -2.60 10.95 18.98; H122 -1.87 9.92 20.21; H123 -0.85 10.97 19.23; C124 -3.11 8.01 17.72; H125 -3.48 7.59 18.66; H126 -2.98 7.19 17.02; H127 -3.89 8.66 17.32; C128 -0.16 7.78 18.54; H129 -0.07 6.90 17.91; H130 -0.37 7.43 19.56; H131 0.80 8.30 18.56; C132 -0.68 8.71 15.38; N133 -0.97 9.66 16.46; C134 -1.75 10.80 15.96; H135 -0.05 7.90 15.75; H136 -0.14 9.22 14.58; H137 -1.60 8.29 14.95; H138 -1.88 11.54 16.75; H139 -2.72 10.50 15.57; H140 -1.20 11.28 15.14", "the saddle": "Hf110 2.61 11.35 15.37; O117 1.47 10.90 16.74; H118 -0.08 10.56 15.96; Si119 -0.03 9.47 17.95; C120 -0.08 10.98 19.04; H121 -0.42 11.85 18.48; H122 -0.73 10.84 19.91; H123 0.93 11.22 19.38; C124 -1.40 8.33 18.59; H125 -1.11 7.99 19.59; H126 -1.54 7.43 17.99; H127 -2.37 8.83 18.69; C128 1.49 8.38 17.95; H129 1.66 7.93 16.97; H130 1.38 7.56 18.67; H131 2.37 8.97 18.21; C132 -0.61 8.70 15.28; N133 -0.75 9.83 16.24; C134 -2.14 10.35 16.25; H135 0.45 8.48 15.15; H136 -1.04 8.99 14.32; H137 -1.13 7.83 15.66; H138 -2.23 11.12 17.02; H139 -2.83 9.54 16.45; H140 -2.37 10.77 15.27", "the path's end": "Hf110 2.75 11.43 15.31; O117 1.84 11.21 16.97; H118 -0.91 11.29 14.76; Si119 1.08 11.88 18.29; C120 0.17 13.41 17.77; H121 -0.57 13.16 17.00; H122 -0.36 13.87 18.61; H123 0.85 14.16 17.36; C124 -0.07 10.62 19.04; H125 -0.49 10.99 19.97; H126 0.45 9.69 19.25; H127 -0.89 10.41 18.35; C128 2.43 12.32 19.51; H129 2.96 11.43 19.85; H130 2.02 12.82 20.39; H131 3.16 13.00 19.06; C132 -0.95 9.44 15.59; N133 -1.17 10.88 15.65; C134 -2.54 11.22 15.98; H135 0.09 9.24 15.31; H136 -1.60 8.91 14.88; H137 -1.11 9.01 16.58; H138 -2.67 12.30 15.90; H139 -2.74 10.94 17.02; H140 -3.29 10.73 15.35"}, "notes_on_the_results": {"doubts": ["In the adsorbed complex, from which the barrier counts, the gas is bonded to Hf110 and not to the reacting site. It binds there by 1.01 eV in r²SCAN+rVV10, so much of that value may be its release, and not the reaction's own barrier."]}, "run_times": ["search for the lowest product with the learned potential PET-MAD and D3(BJ), 5 runs (117 to 140 atoms): 284 to 1,044 s each on 16 vCPUs (AMD EPYC, Intel Xeon).", "first guesses at the step's saddles with the learned potential PET-MAD and D3(BJ), 5 runs (117 to 140 atoms): 249 to 830 s each on 16 vCPUs (AMD EPYC, Intel Xeon).", "relaxations with a learned potential, and not DFT, 6 runs (115 to 140 atoms): 28 to 66 s each on one shared H100.", "checks of the proposed structures with the learned potential PET-MAD and D3(BJ), 6 runs (117 to 140 atoms): 30 to 343 s each on 8 vCPUs (AMD EPYC, Intel Xeon).", "r²SCAN+rVV10 relaxation in our DFT code, with the learned potential PET-MAD choosing the steps, 31 runs (112 to 140 atoms): 25 to 568 s each on 16 vCPUs (AMD EPYC, Intel Xeon).", "r²SCAN+rVV10 single point in our DFT code, with a search for lower electronic states, 35 runs (112 to 140 atoms): 40 to 207 s each on 16 vCPUs (AMD EPYC, Intel Xeon).", "r²SCAN+rVV10 relaxation of a molecule in our DFT code, with the learned potential PET-MAD choosing the steps, 5 runs (3 to 22 atoms): 12 to 44 s each on 8 vCPUs (AMD EPYC, Intel Xeon).", "r²SCAN+rVV10 single point of a molecule in our DFT code, with a search for lower electronic states, 5 runs (3 to 22 atoms): 15 to 74 s each on 8 vCPUs (AMD EPYC, Intel Xeon).", "search for the step's paths with the learned potential PET-MAD and D3(BJ) (140 atoms): 11,367 s on 16 vCPUs (AMD EPYC).", "searches for saddles and their ends with a learned potential, and not DFT, 3 runs (140 atoms): 42 to 330 s each on one shared H100.", "turning groups about their bonds, with no energies: 3 s on 4 vCPUs (AMD EPYC).", "r²SCAN+rVV10 search for saddles and their ends in our DFT code, with the learned potential PET-MAD choosing the steps, 2 runs (140 atoms): 379 to 1,946 s each on 16 vCPUs (AMD EPYC).", "relaxations with the learned potential PET-MAD and D3(BJ), 2 runs (130 atoms): 121 to 244 s each on 16 vCPUs (AMD EPYC).", "rev-vdW-DF2 single point in our DFT code, with a search for lower electronic states, 2 runs (118 to 130 atoms): 55 to 156 s each on 16 vCPUs (AMD EPYC, Intel Xeon).", "RPBE single point in our DFT code, with a search for lower electronic states, 2 runs (118 to 130 atoms): 33 to 47 s each on 16 vCPUs (AMD EPYC, Intel Xeon).", "HSE06-D3(BJ) single point in our DFT code, with a search for lower electronic states (130 atoms): 15 s on one H100.", "ωB97M-V single point in our DFT code, with a search for lower electronic states (130 atoms): 31 s on one H100.", "rev-vdW-DF2 single point of a molecule in our DFT code, with a search for lower electronic states, 2 runs (10 to 22 atoms): 12 to 30 s each on 8 vCPUs (AMD EPYC).", "RPBE single point of a molecule in our DFT code, with a search for lower electronic states, 2 runs (10 to 22 atoms): 9 to 18 s each on 8 vCPUs (AMD EPYC).", "HSE06-D3(BJ) single point of a molecule in our DFT code, with a search for lower electronic states (22 atoms): 15 s on one H200.", "ωB97M-V single point of a molecule in our DFT code, with a search for lower electronic states (22 atoms): 19 s on one H200.", "HSE06-D3(BJ) single point of a molecule in our DFT code, with a search for lower electronic states (10 atoms): 18 s on 8 vCPUs (AMD EPYC).", "ωB97M-V single point of a molecule in our DFT code, with a search for lower electronic states (10 atoms): 59 s on 8 vCPUs (AMD EPYC).", "HSE06-D3(BJ) single point in our DFT code, with a search for lower electronic states (118 atoms): 17 s on one H200.", "ωB97M-V single point in our DFT code, with a search for lower electronic states (118 atoms): 29 s on one H200.", "rev-vdW-DF2 single points on 4 structures in our DFT code, with a search for lower electronic states (140 atoms): 382 s on 16 vCPUs (Intel Xeon).", "RPBE single points on 4 structures in our DFT code, with a search for lower electronic states (140 atoms): 184 s on 16 vCPUs (AMD EPYC).", "HSE06-D3(BJ) single points on 4 structures in our DFT code, with a search for lower electronic states (140 atoms): 55 s on one H200.", "ωB97M-V single points on 4 structures in our DFT code, with a search for lower electronic states (140 atoms): 181 s on one H200.", "r²SCAN+rVV10 force constants by finite differences in our DFT code, 5 runs (118 to 140 atoms): 271 to 875 s each on 16 vCPUs (AMD EPYC).", "r²SCAN+rVV10 force constants by finite differences in our DFT code, 2 runs (10 to 22 atoms): 112 to 278 s each on 8 vCPUs (AMD EPYC, Intel Xeon)."]}